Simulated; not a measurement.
{"formula": "CoSiO3", "space_group": "Pbca", "property": "relaxed structure and formation energy", "method": {"name": "r²SCAN+U (U = 2.3 eV on Co)", "program": "dft", "known_error": "On oxides and halides with a U in our tests, it missed measured formation enthalpies by 0.03 eV per atom and volumes by 1% on average. Its competing phases and elements may have used any of our builds. Put on one zero, their energies agreed within 0.13 meV per atom in nine of ten, but about one magnetic run in fifty ended in another state."}, "notes": ["The hull is built from a list of measured and predicted phases of these elements, in the same method. Most of those were relaxed by a learned potential and then loosely by DFT, which in a few left the potential's cell as it was.", "The energies of the metals with a U, and of O₂, F₂ and Cl₂, each have a shift that is fitted to measured formation enthalpies.", "A label such as Co1 counts that element's sites, in the structure's order.", "The measured crystal that matches it was made under high pressure, and may be only metastable at normal pressure.", "The formation energy is relative to Co's fitted energy, diamond Si and O₂'s fitted energy.", "In our tests on oxides, the gap in r²SCAN with a U missed measured ones by 0.5 eV on average, and was about as often too wide as too narrow.", "r²SCAN+U can choose the wrong magnetic order, or give one to a crystal that really has none."], "caution": "Some of these results are doubtful; see the notes after them.", "values": {"formation_energy_eV_per_atom": -2.382, "energy_above_hull_meV_per_atom": 6, "band_gap_eV": 3.27, "gap_is_direct": false, "least_direct_gap_eV": 3.33, "density_g_per_cm3": 4.21, "volume_Å3_per_atom": 10.64, "magnetic_order": "antiferromagnetic", "kind_of_order_is_decided_in_this_method": true, "net_moment_μB_per_formula_unit": 0.0, "dimensions_of_bonding": 3, "is_polar": false, "nearest_neighbours_Å": {"Si–O": 1.6, "Co–O": 2.0}, "neighbours": {"Co1": "6 O at 2.06 to 2.18 Å [CoO₆ octahedron, angles 81 to 97°]", "Co2": "6 O at 2.00 to 2.52 Å", "Si1 and Si2": "4 O at 1.60 to 1.67 Å [SiO₄ tetrahedron, angles 101 to 116°]", "O1 and O6": "1 Si at 1.62 to 1.63 Å and 3 Co at 2.06 to 2.18 Å", "O2 and O5": "1 Si at 1.60 Å and 2 Co at 2.00 to 2.07 Å", "O3 and O4": "2 Si at 1.64 to 1.67 Å (130 to 136° apart) and 1 Co at 2.37 to 2.52 Å"}, "shortest_distances_of_other_pairs_Å": {"Co–Si": 2.83, "Co–Co": 2.96, "Si–Si": 3.02}, "lowest_mixture_of_other_formulas": [{"formula": "Co2SiO4", "space_group": "Pnma", "share_of_atoms": 0.7, "formation_energy_eV_per_atom": -2.073}, {"formula": "SiO2", "space_group": "P3_221", "share_of_atoms": 0.3, "formation_energy_eV_per_atom": -3.12, "structure_is_from": "the Materials Project"}], "energy_above_that_mixture_meV_per_atom": 6}, "measured": ["Measured at an unlisted temperature: a = 5.204 Å, b = 18.296 Å and c = 8.923 Å (Zeitschrift für Kristallographie 158, 279, 1982; COD 8103718). That crystal was made under high pressure. The relaxed volume is 0.2% larger. In the measured cell, the relaxed fractional coordinates put every atom within 0.02 Å of its measured place.", "Measured: density 4.222 g/cm³ (orthopyroxene).", "Measured: volume 10.62 Å³/atom (diffraction)."], "structure": {"cell": {"a": 5.207, "b": 18.344, "c": 8.915}, "sites": [["Co", "8c", 0.13, 0.1238, 0.1546], ["Co", "8c", 0.1393, 0.1233, 0.5122], ["Si", "8c", 0.0513, 0.728, 0.6596], ["Si", "8c", 0.2063, 0.0273, 0.8357], ["O", "8c", 0.0368, 0.684, 0.1619], ["O", "8c", 0.0555, 0.6909, 0.4971], ["O", "8c", 0.0955, 0.5525, 0.6981], ["O", "8c", 0.1758, 0.1965, 0.7304], ["O", "8c", 0.1902, 0.5679, 0.9827], ["O", "8c", 0.2071, 0.5613, 0.3401]], "relaxed_in": "r²SCAN+U (U = 2.3 eV on Co)", "before_relaxation": {"source": "a measured one from the Crystallography Open Database", "space_group": "Pbca", "cell": {"a": 5.204, "b": 18.296, "c": 8.923}, "sites": [["Co", "8c", 0.128, 0.124, 0.1546], ["Co", "8c", 0.1384, 0.1228, 0.512], ["Si", "8c", 0.052, 0.728, 0.6598], ["Si", "8c", 0.2066, 0.0274, 0.8356], ["O", "8c", 0.0395, 0.6834, 0.1609], ["O", "8c", 0.0554, 0.6902, 0.4985], ["O", "8c", 0.0953, 0.5528, 0.6986], ["O", "8c", 0.1754, 0.1971, 0.7309], ["O", "8c", 0.1896, 0.5678, 0.9825], ["O", "8c", 0.2071, 0.5612, 0.3392]]}}, "notes_on_the_results": {"notes": ["DFT reaches this structure both by itself and after a learned potential has taken the relaxation's first steps. No distortion of lower symmetry was looked for, except any that an order of spins or orbitals brings, so the crystal may be unstable against one.", "Through its 6 O, Co1 shares edges with 5 Co, and corners with 6 Si. Through its 6 O, Co2 shares edges with 3 Co and 1 Si, and corners with 6 Si. Through its 4 O, Si1 shares an edge with 1 Co, and corners with 5 Co and 2 Si (Si–O–Si 136°). Through its 4 O, Si2 shares corners with 7 Co and 2 Si (Si–O–Si 130°).", "Another structure of this formula, one built by analogy with a form of FeSiO₃, in space group C2/c, lies 8 meV per atom above the crystal.", "The relaxed crystal is itself among the listed phases, one from the Materials Project, and the Materials Project or the COD lists a sample in its space group.", "Occupations of the d shells' natural orbitals, out of 1 for each spin, with U = 2.3 eV on Co: Co1, majority 1.00 × 4, 0.99 and minority 1.00, 0.99, 0.11, 0.10, 0.03; Co2, majority 1.00 × 4, 0.99 and minority 1.00, 0.99, 0.13, 0.07, 0.05.", "The electrons with a U may settle in several states, and this is the lowest that a search found in this cell.", "The band gap is indirect, from the zone-boundary point k = (0, 0, 0.5) to the zone-boundary point k = (0.5, 0, 0). The least direct gap lies at a point near k = (0.26, 0, 0.5). Here k is in the reciprocal axes of the conventional cell."]}, "run_times": {"relaxation_and_ground_state": ["The learned potential PET-OMat, first guess at the structure, which DFT may not use (80 atoms): 20 s on 4 vCPUs (AMD EPYC).", "r²SCAN+U single point, 93 runs: from 11 s (80 atoms, 12 k-points, light settings) to 3.4 min (80 atoms, 48 k-points, spin-polarised) on 16 vCPUs (AMD EPYC), summing to 75 min.", "r²SCAN+U search for the lowest filling of the orbitals, 3 runs (80 atoms, 6 k-points, spin-polarised, light settings): 2.3 to 22 min each on 16 vCPUs (AMD EPYC), summing to 45 min.", "r²SCAN+U relaxation, 2 runs (80 atoms, spin-polarised): 44 s (8 k-points, 5 steps) and 73 s (12 k-points, 7 steps) on 16 vCPUs (AMD EPYC).", "r²SCAN+U single point with band energies, 2 runs (80 atoms, 48 k-points, spin-polarised): 2.2 min (bands at 15 k-points) and 2.6 min (bands at 22 k-points) on 16 vCPUs (AMD EPYC).", "Together these used 34 vCPU-hours."]}}